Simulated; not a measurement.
{"formula": "GdScO3", "space_group": "R-3", "property": "lattice thermal conductivity", "of": {"temperature_K": 600}, "method": {"name": "the phonons' Boltzmann equation with three-phonon, four-phonon and isotope scattering but none by spins, and wave-like tunnelling between branches, on forces from r²SCAN", "program": "The DFT code, phono3py 4.13 and FourPhonon 1.3, with our own scripts for the force constants", "known_error": "In our test of r²SCAN near 300 K on 7 crystals with such strongly damped phonons, it was typically a factor of 1.4 from the measured value, and mostly too low. None of those was a metal or a magnet, or held hydrogen."}, "notes": ["Gd and Sc are ordered here on sites with like surroundings, over which a real sample may mix them at random. The conductivity is the ordered model's. Scattering by disorder is left out, so the disordered alloy's may be several times lower, above all where it mixes unlike masses.", "The conductivity is a mean over directions, for the perfect lattice as it is at 0 K, whether or not that survives to this temperature.", "The force constants were fitted to the forces in 142 randomly displaced supercells, with Born charges found by perturbation theory with PBEsol, on the crystal as relaxed in that.", "The forces are those of the antiferromagnetic state that was calculated, at 0 K. Heat that the spins carry is left out, and so is their scattering of phonons. That scattering would lower the lattice's part, above all where the spins are disordered. In our test at 300 K, MnF₂, MnO and MnTe, and NiO and Fe₂O₃ with a U, came out at 0.7 to 1.4 times their measured conductivities, but Cr₂O₃ at 3.4 times.", "The strongest bonds set the cubic forces' share, which says little of a loosely held atom.", "The carriers' medians are weighted by the heat that each mode carries, and that of the free path needn't be the product of the other two. These medians follow whichever modes still carry the heat, so more scattering can raise them.", "Branches are counted from the lowest at each wavevector.", "The phonons' mesh has 1,089 wavevectors, and a listed mode's share of the heat is that of all its equivalent wavevectors together. The modes nearest Γ also stand for the longer waves that the mesh misses, so their shares, and those of the lowest frequencies, depend on the mesh.", "Tunnelling between branches is in the conductivity, and is left out of the shares of the heat and of the medians.", "The heat capacity and the diffusivity too are the vibrations' alone.", "Wavevectors q are in the reciprocal axes of the conventional cell.", "The remaining notes are on the crystal's structure and ground state.", "The gap in r²SCAN is typically 20 to 30% too narrow, by our tests.", "r²SCAN can choose the wrong magnetic order, or give one to a crystal that really has none."], "caution": "Some of these results are doubtful; see the notes after them.", "values": {"conductivity_W_per_m_K": 3.4, "conductivity_by_axis_W_per_m_K": {"a": 3.5, "b": 3.5, "c": 3.3}, "isotopically_pure_conductivity_W_per_m_K": 3.5, "conductivity_in_100_nm_grains_W_per_m_K": 2.5, "conductivity_by_axis_within_one_100_nm_grain_W_per_m_K": {"a": 2.6, "b": 2.6, "c": 2.3}, "frequency_below_which_heat_is_carried_in_100_nm_grains_cm-1": {"50%": 65, "90%": 272}, "percent_of_heat_by_the_lowest_three_branches_in_100_nm_grains": 71, "lattice_thermal_diffusivity_mm2_per_s": 1.2, "isochoric_heat_capacity_MJ_per_m3_K": 2.92, "heat_carriers": {"median_free_path_nm": 36, "median_speed_km_per_s": 3.1, "median_lifetime_ps": 9.0, "percent_of_heat_capacity_that_carries_half_the_heat": 0.35}, "frequency_below_which_heat_is_carried_cm-1": {"50%": 55, "90%": 210}, "percent_of_heat_by_frequency_cm-1": {"0 to 50": 48, "50 to 100": 32, "100 to 150": 6, "150 to 200": 3, "200 to 250": 3, "250 to 300": 2, "300 to 350": 2, "over 350": 4}, "percent_of_heat_by_branch": {"1": 20, "2": 34, "3": 26, "4": 3, "5": 3, "6": 2, "7 to 30": 12}, "modes_that_carry_the_most_heat": [{"branch": 3, "at": "q = (1/11, 0, 0)", "equivalent_wavevectors": 6, "frequency_cm-1": 41, "speed_km_per_s": 6.3, "lifetime_ps": 21, "percent_of_heat": 8.0}, {"branch": 2, "at": "q = (1/11, 0, 0)", "equivalent_wavevectors": 6, "frequency_cm-1": 23, "speed_km_per_s": 3.6, "lifetime_ps": 51, "percent_of_heat": 6.4}, {"branch": 2, "at": "q = (1/11, 0, 1/3)", "equivalent_wavevectors": 6, "frequency_cm-1": 32, "speed_km_per_s": 3.3, "lifetime_ps": 40, "percent_of_heat": 4.3}, {"branch": 3, "at": "q = (0, 0, 1/3)", "equivalent_wavevectors": 2, "frequency_cm-1": 42, "speed_km_per_s": 5.5, "lifetime_ps": 31, "percent_of_heat": 4.1}, {"branch": 2, "at": "q = (0, 1/11, 1/3)", "equivalent_wavevectors": 6, "frequency_cm-1": 35, "speed_km_per_s": 3.6, "lifetime_ps": 28, "percent_of_heat": 3.6}, {"branch": 3, "at": "q = (1/11, 0, 1/3)", "equivalent_wavevectors": 6, "frequency_cm-1": 59, "speed_km_per_s": 5.7, "lifetime_ps": 9.3, "percent_of_heat": 3.0}, {"branch": 3, "at": "q = (0, 1/11, 1/3)", "equivalent_wavevectors": 6, "frequency_cm-1": 57, "speed_km_per_s": 5.5, "lifetime_ps": 8.8, "percent_of_heat": 2.6}, {"branch": 1, "at": "q = (0, 1/11, 1/3)", "equivalent_wavevectors": 6, "frequency_cm-1": 30, "speed_km_per_s": 3.2, "lifetime_ps": 25, "percent_of_heat": 2.5}], "heat_capacity_weighted_anharmonic_linewidth_percent_of_frequency": 4.6, "cubic_forces_at_classical_thermal_displacements_percent_of_harmonic": 20, "four_phonon_percent_of_heat_carrying_phonons_scattering": 7, "tunnelling_percent_of_conductivity": 16}, "structure": {"cell": {"a": 5.583, "c": 14.856}, "sites": [["Gd", "6c", 0, 0, 0.1352], ["Sc", "6c", 0, 0, 0.3509], ["O", "18f", 0.0266, 0.3072, 0.2539]], "relaxed_in": "r²SCAN", "starting_structure": "a calculated one from the Open Quantum Materials Database"}, "ground_state": {"method": "r²SCAN", "program": "dft", "energy_above_hull_meV_per_atom": 73, "magnetic_order": "antiferromagnetic"}, "notes_on_the_results": {"notes": ["The conductivity would be 7% higher without four-phonon scattering, and unchanged in the relaxation-time approximation.", "Our own correction for the longest sound waves, which phono3py's mesh samples poorly, gives 14% of the conductivity.", "The grains' walls are taken to scatter every phonon. The conductivity in grains includes 0.55 W/(m K) of tunnelling, which was calculated again with the walls' scattering added to the modes' widths. The values by axis within one grain include tunnelling.", "Tunnelling isn't calculated again for the mean values without four-phonon scattering and with one isotope of each element, but is held at 0.55 W/(m K).", "By the fitted force constants, the lowest optical mode at Γ is 128 cm⁻¹, moving the atoms mostly along c, with 96% of its kinetic energy on Gd; and the lowest mode of the waves that double the cell, at q = (1/2, 0, 1/2), is 56 cm⁻¹, with 75% of its kinetic energy on Gd and 19% on O. A mode can be low because its atoms are heavy, so these shares needn't show which atom is held most loosely.", "At 600 K its phonons are strongly damped. Heat then also shifts their frequencies, which is left out, and can change the value by a third or more.", "A separate calculation of its harmonic spectrum, by frozen waves, found no imaginary mode at its own wavevectors.", "The remaining notes are on the crystal's structure and ground state.", "The crystal lies 73 meV per atom above another structure of this formula, a measured one (COD 1539552) in space group Pnma."]}, "run_times": {"this_property": ["Drawing of randomly displaced supercells: 2 s on 4 vCPUs (AMD EPYC).", "r²SCAN single point, 132 runs (spin-polarised): from 11 s (40 atoms, 12 k-points) to 27 s (50 atoms, 9 k-points) on 16 vCPUs (AMD EPYC), summing to 40 min.", "r²SCAN single point, 14 runs (30 atoms, 9 k-points, spin-polarised): 29 to 35 s each on 4 vCPUs (AMD EPYC), summing to 7.4 min.", "PBEsol single point, 2 runs (10 atoms, spin-polarised): 9 s (4×4×4 k-mesh) and 26 s (7×7×7 k-mesh) on 4 vCPUs (AMD EPYC).", "PBEsol relaxation (10 atoms, 4×4×4 k-mesh, spin-polarised, 6 steps): 15 s on 4 vCPUs (AMD EPYC).", "PBEsol single point with band energies (10 atoms, 7×7×7 k-mesh, bands at 90 k-points, spin-polarised): 8 s on 16 vCPUs (AMD EPYC).", "PBEsol single point with band energies (10 atoms, 7×7×7 k-mesh, bands at 49 k-points, spin-polarised): 34 s on 4 vCPUs (AMD EPYC).", "PBEsol DFPT permittivity and Born charges with their ground state (10 atoms, 4×4×4 k-mesh, further k-points of its own for the field's response, spin-polarised): 16 s on 16 vCPUs (AMD EPYC).", "phono3py and FourPhonon, phonon Boltzmann transport with three-phonon scattering and randomly sampled four-phonon processes, after a fit of force constants to given forces (10 atoms, 1,089 three-phonon q-points): 3.9 min on 16 vCPUs (AMD EPYC).", "Together these used 12 vCPU-hours."]}}